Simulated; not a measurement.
{"formula": "Ca2PtB10", "space_group": "Pbam", "property": "orbital make-up of the electronic states", "method": {"name": "r²SCAN, with Löwdin's projections of the states", "program": "our DFT code", "known_error": "In our tests on 61 crystals, our DFT code and VASP agreed within 0.05 eV on a centre and 1 point on a share nine times in ten, but another choice of orbitals often changes a share by 10 to 60% of itself, and typically moves a centre by 0.1 eV, or by 0.3 for an early metal's d and 0.7 for a metal's p."}, "notes": ["Our DFT code projects the states on free atoms' orbitals, made orthogonal by Löwdin's method, and our own script averages over energy, so counts and shares are approximate.", "A shell's centre is the mean energy of the middle 80% of its filled states, over all its element's atoms, and its marks are the means around their 10% and 90% points. Its count includes its share of the bonds, so a formally empty shell has one too.", "Energies are from the Fermi level, and states are counted down to −12 eV, or −17 for B 2p. A shell may have gaps between its marks, so its centre is a mean and needn't be a level. Weight in a distant band can pull a mark far out, and the centre too.", "Densities of states are of both spins, and are converged to about 5%, except beside narrow peaks and in dips. Those at the Fermi level are averaged over about 0.1 eV, so beside a steep edge they take in its tail.", "The rest of the states lies in shells that aren't named, such as most elements' outer s, or in no orbital, as between the atoms. Most metals' empty p shells aren't projected on, so their neighbours' counts and shares take in part of that weight.", "The empty d shell of Ca is projected on for the shares, and not for the counts.", "The d shell of Ca is wide enough to take in part of the neighbours' states, so its weight at the Fermi level can be too high.", "These states are calculated without spin–orbit coupling, which would split Pt 5d."], "structure": {"cell": {"a": 5.717, "b": 11.389, "c": 4.208}, "sites": [["Ca", "4g", 0.202, 0.3643, 0], ["Pt", "2b", 0, 0, 0.5], ["B", "4h", 0.0522, 0.193, 0.5], ["B", "4h", 0.1186, 0.544, 0.5], ["B", "4h", 0.1438, 0.6972, 0.5], ["B", "8i", 0.217, 0.1186, 0.2008]], "relaxed_in": "r²SCAN", "starting_structure": "a calculated one from the Alexandria database"}, "values": {"filled_shells": {"Pt 5d": {"electrons_per_atom": 8.5, "centre_eV": -4.79, "lower_mark_eV": -7.9, "upper_mark_eV": -2.7}, "B 2p": {"electrons_per_atom": 2.6, "centre_eV": -4.84, "lower_mark_eV": -10.6, "upper_mark_eV": -1.6}}, "states_at_the_fermi_level_per_eV_per_atom": 0.043, "mean_states_per_eV_per_atom_in_ranges_from_the_fermi_level": {"−1.5 to 0 eV": 0.14, "−0.3 to 0 eV": 0.045, "0 to 0.3 eV": 0.037, "0 to 1.5 eV": 0.12}, "shares_at_the_fermi_level_percent": {"B 2p": 70, "Ca 3d": 15, "Pt 5d": 11, "the rest": 3}, "states_at_the_fermi_level_per_eV_per_atom_of_its_element": {"Ca 3d": 0.042, "Pt 5d": 0.063, "B 2p": 0.039}}, "ground_state": {"method": "r²SCAN", "program": "our DFT code", "energy_above_hull_meV_per_atom": 24, "magnetic_order": "none"}, "notes_on_the_results": {"notes": ["Within 1.5 eV of the Fermi level the density of states, per eV and atom and averaged over about 0.1 eV, is highest (0.35) at the lower end of that range. Within 1.5 eV of the Fermi level it is lowest (0.033) at +0.10 eV."]}, "run_times": {"this_property": ["Our DFT code, r²SCAN single point with density of states, 2 runs (26 atoms, 162 k-points, 1,152-point k-mesh for the density of states): 48 to 61 s each on 16 vCPUs.", "Of these, the runs added for the analysis of the shells (methods run: r²SCAN) used 13 vCPU-minutes.", "Of these, the runs added for the analysis of the Fermi level (methods run: r²SCAN) used 16 vCPU-minutes.", "A calculation may also rest on runs that weren't added for it."]}}